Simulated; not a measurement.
{"formula": "CaHf2Ni9", "space_group": "R-3m", "property": "Bader charges", "method": {"name": "r²SCAN, with Bader's analysis of the density", "program": "our DFT code", "known_error": "In our tests on over 100 crystals, our DFT code's and VASP's mean charges of an element differed by 0.01 e in the median, and by about 0.3 e at most, in perchlorates, where our DFT code's match a calculation with all the electrons."}, "notes": ["Sites are numbered by element in the order of the structure's list, and are given only where an element's atoms differ by 0.05 e or more.", "A Bader charge is not an oxidation state: in a salt it's usually smaller, and in an alloy it also counts how the atoms share the space.", "Our own script averages the atoms' charges, and gives any maximum of the density on a bond between two like atoms of a non-metal or metalloid to those atoms.", "Electrons between the atoms, as in an electride, count as an atom's unless the density has a maximum there.", "The values leave out spin–orbit coupling."], "caution": "The crystal's structure or ground state is in some doubt; see the notes after the results.", "values": {"mean_charges_e": {"Ca": 1.32, "Hf": 1.55, "Ni": -0.49}, "charges_of_unlike_sites_e": {"Ni1": -0.58, "Ni2": -0.26, "Ni3": -0.56}, "mean_basin_volumes_Å3": {"Ca": 11.8, "Hf": 13.7, "Ni": 13.3}}, "structure": {"cell": {"a": 4.85, "c": 23.419}, "sites": [["Ca", "3a", 0, 0, 0], ["Hf", "6c", 0, 0, 0.1399], ["Ni", "3b", 0, 0, 0.5], ["Ni", "6c", 0, 0, 0.3336], ["Ni", "18h", 0.1637, 0.8363, 0.2478]], "relaxed_in": "r²SCAN", "starting_structure": "a calculated one from the Alexandria database"}, "ground_state": {"method": "r²SCAN", "program": "our DFT code", "energy_above_hull_meV_per_atom": 67, "magnetic_order": "ferromagnetic", "kind_of_order_is_decided_in_this_method": false}, "notes_on_the_results": {"notes": ["The remaining notes are on the crystal's structure and ground state.", "The magnetic order is undecided, since the lowest states are too close to rank with confidence. DFT often gives a metal weak moments that the real one lacks, so this one's may not be real."]}, "run_times": {"this_property": ["Our DFT code, r²SCAN single point with Bader charges (12 atoms, 784 k-points, spin-polarised): 91 s on 16 vCPUs (Intel Xeon)."]}}